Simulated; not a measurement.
{"property": "hyperfine couplings of a paramagnetic defect, as ESR and ENDOR would see them", "host": "α-quartz SiO₂", "formula": "SiO2", "defect": "Hf on a site of Si next to S on a site of O", "symbol": "Hf_Si–S_O", "charge": 1, "spin_S": "1/2", "method": "Every coupling is calculated by DFT, and not measured, in the plane-wave PAW program VASP 6.6.1 (a patched build), with the tensors as in Szász, Hornos, Marsman and Gali (Phys. Rev. B 88, 075202). Each is under its method's name: the screened hybrid HSE06; DD-PBE0, an unscreened hybrid with a share of 1/ε∞ = 0.417 of exact exchange (with ε∞ from r²SCAN in our DFT code); the meta-GGA r²SCAN; or the GGA PBEsol. With less exact exchange a trapped carrier tends to spread further. The cell has 144 sites, on r²SCAN's lattice from our DFT code, with the Γ point alone, a cutoff of 400 eV and the PAW files Hf_sv, O, S_GW and Si_GW. The starting structure and the spin came from an earlier search over sites, shapes and spins, in r²SCAN and HSE06 in our DFT code. HSE06 relaxed it at that spin, aiming at forces under 0.05 eV/Å. Each method was then made self-consistent at that one structure and spin, from HSE06's orbitals. The contact term includes VASP's perturbative term for the core's polarisation at O, which VASP finds with a GGA's potential in every method. It leaves out the frozen core's polarisation at Hf, S and Si. No quadrupole coupling is given for Hf, as the field gradient there depends too much on the PAW file or on spin–orbit coupling. The calculation is scalar-relativistic, with no spin–orbit coupling, and so has no g shift and no orbital term. It has no vibrations either. Nuclear spins, moments and abundances are from EasySpin's table, after Stone (IAEA INDC(NDS)-0658 and 0650).", "lab_check": "For nuclei other than transition-metal guests' own, the method passed its check against 73 measured couplings of 45 centres: HSE06's median error in a coupling's size was 7%, with 65 within 30%. DD-PBE0's was 7%, r²SCAN's 10% and PBEsol's 19%. HSE06's median error in 16 measured quadrupole couplings' sizes was 8%, and 58 of 71 centres had the point group of their source's model. Signs weren't checked, and many of the measured values were read from abstracts or from others' tables. Another 8 measured centres have no finished calculation.", "known_error": "In tests in HSE06 on a few centres, the largest coupling of the atom with the most spin changed by up to 7% in a cell twice as large (5 centres, in SiC, AlN, Si₃N₄ and HfO₂), by up to 3% with a higher cutoff and finer grids (9 centres), and by under 1% when relaxed further (10). In the first two of those tests, weaker couplings changed by up to 11% and 6%. All of those were at the Γ point. For five more centres in smaller cells of InGaZnO₄, In₂O₃ and ZnO, three of them at a mean-value point, the higher cutoff and finer grids changed none by over 4%. In narrower gaps the spin reaches further, and the errors are larger: for Se⁺ in Si, in PBEsol, 512 sites on a mesh changed the nearest Si's coupling by about 20%, and a weaker one by over a factor of two. Each PAW file was tested on a few small radicals or free ions, against all-electron X2C in PySCF in the same functional, with the coupling's operator by our own code. Each isotope below has VASP's error in a for the worst test with s-like spin, and for the worst with pure p or d spin, whose a comes from polarisation alone, where there was such a test. Those errors are percentages of the all-electron HSE06 value, and a positive one lies on the side away from zero. With p or d spin, much of r²SCAN's and PBEsol's difference from HSE06 in a is this error in the core's treatment, so b and the atoms' spins compare the functionals more fairly. The field gradients weren't tested in that way. Quadrupole couplings of B, Zn, Ga, Ge and In may be somewhat off. Searching 61 defects again, with three times the random moves, found a lower state at 7 of their 183 stable charges (4%).", "definitions": "Couplings are for H = S·A·I, with the state's whole spin S, and include the sign of the isotope's magnetic moment. The isotropic part a is the contact term. The axial part b is half of the dipolar principal value of largest size, so an axial tensor has a + 2b along its axis and a − b across it. At g = 2, 28.0 MHz splits a line by 1 mT. Vzz is the electric field gradient's principal value of largest size, and η is |Vxx − Vyy|/|Vzz|. In the methods other than HSE06, b and Vzz are from the principal values whose axes lie nearest to HSE06's. An atom's spin is the net spin, in electrons, of all the space that is nearer to it than to any other atom, so a vacancy's is shared among its neighbours. The parts by angular momentum are those within its PAW sphere, which misses much of a diffuse orbital and can take in some of a neighbour's. Places are in Å from the defect's middle. They and the axes are in the Cartesian frame of the primitive cell below. A small v is a vacancy.", "structure_in_HSE06": {"in_words": "One Hf lies between the sites, with 5 O at 1.89 to 2.54 Å and 1 S at 2.74 Å. One S lies 0.46 Å from a 2-fold site of O, with 1 Si at 2.13 Å and 1 Hf at 2.74 Å. A 4-fold site of Si is empty, 1.27 Å from the Hf and 1.49 Å from the S. Those two atoms are 2.74 Å apart.", "atoms_as_element_x_y_z_spin": ["Hf -1.02 0.33 -0.80 -0.01", "S 1.03 -0.26 0.92 0.87", "O 0.65 0.69 -1.70 0.03", "O -1.36 1.37 0.74 0.02", "O -1.38 -1.54 -0.86 0.00", "Si 1.49 -2.19 1.68 0.01"]}, "spin_on_all_atoms_by_element": {"HSE06": {"Hf": -0.01, "O": 0.13, "S": 0.87, "Si": 0.01}, "DD-PBE0": {"Hf": -0.01, "O": 0.11, "S": 0.89, "Si": 0.01}, "r²SCAN": {"Hf": -0.01, "O": 0.15, "S": 0.85, "Si": 0.0}, "PBEsol": {"Hf": -0.01, "O": 0.19, "S": 0.81, "Si": 0.01}}, "isotopes": {"³³S": {"I": "3/2", "γ/2π_MHz/T": 3.272, "Q_barn": -0.0678, "natural_abundance_percent": 0.76, "tests_on_radicals": {"with s-like spin": {"all_electron_a_in_HSE06_MHz": 230, "VASP's_error_percent": {"HSE06": 1, "r²SCAN": -3, "PBEsol": 3}}, "with pure p spin": {"all_electron_a_in_HSE06_MHz": 34.3, "VASP's_error_percent": {"HSE06": -1, "r²SCAN": -18, "PBEsol": 18}}, "VASP's_error_in_b_in_HSE06_percent": 0}}, "¹⁷⁷Hf": {"I": "7/2", "γ/2π_MHz/T": 1.728, "Q_barn": 3.37, "natural_abundance_percent": 18.6, "tests_on_radicals": {"with pure d spin": "none", "with s-like spin": {"all_electron_a_in_HSE06_MHz": 511, "VASP's_error_percent": {"HSE06": 10, "r²SCAN": 10, "PBEsol": 12}}, "VASP's_error_in_b_in_HSE06_percent": -7}}, "²⁹Si": {"I": "1/2", "γ/2π_MHz/T": -8.465, "natural_abundance_percent": 4.6832, "tests_on_radicals": {"with s-like spin": {"all_electron_a_in_HSE06_MHz": -416, "VASP's_error_percent": {"HSE06": 1, "r²SCAN": -5, "PBEsol": 2}}, "with pure p spin": {"all_electron_a_in_HSE06_MHz": -145, "VASP's_error_percent": {"HSE06": 3, "r²SCAN": -15, "PBEsol": 8}}, "VASP's_error_in_b_in_HSE06_percent": -1}}, "¹⁷O": {"I": "5/2", "γ/2π_MHz/T": -5.774, "Q_barn": -0.0256, "natural_abundance_percent": 0.038, "tests_on_radicals": {"with s-like spin": {"all_electron_a_in_HSE06_MHz": -275, "VASP's_error_percent": {"HSE06": 3, "r²SCAN": 15, "PBEsol": 6}}, "with pure p spin": {"all_electron_a_in_HSE06_MHz": -58.8, "VASP's_error_percent": {"HSE06": 5, "r²SCAN": 69, "PBEsol": 19}}, "VASP's_error_in_b_in_HSE06_percent": 2}}}, "about_the_shells": "No symmetry was imposed on the runs. The approximate point group has those of the crystal's operations that keep the nearby atoms within 0.07 Å (0.2 Å in a flexible network, if its bonds match), and the main spins and their couplings within 15%, in HSE06 or on a mesh if one was run. Spins and tensors are averaged over it, since the supercell and its k-point often have less symmetry than the defect. Where they split like nuclei by more than that, the group found is too low. A shell is the nuclei of one element that lie about as far from the defect's middle and whose principal values match within about 5% of the largest, by symmetry or by chance. Its values are their mean, and its place, neighbours and axis are those of one of them. Only the defect's own atoms, those with the most spin and the most strongly coupled are given, and none that lies nearly as close to the defect's image in the next cell. The values are for one frozen structure, whose spin can be gathered on fewer atoms than ESR finds. A real centre that hops or tunnels between like distortions shows their average, and one on another of the host's sites may differ.", "approximate_point_group": "C1", "shells": [{"nucleus": "³³S", "count": 1, "role": "the defect's own and the one with the most spin in HSE06", "place_Å": "1.03 -0.26 0.92", "neighbours": "1 Si at 2.13 Å and 1 Hf at 2.74 Å", "spin_on_each_atom": {"HSE06": 0.873, "DD-PBE0": 0.893, "r²SCAN": 0.852, "PBEsol": 0.807}, "spin_in_its_sphere_in_HSE06": {"s": 0.017, "p": 0.523, "d": 0.001}, "isotropic_a_MHz": {"HSE06": 19.8, "DD-PBE0": 27.1, "r²SCAN": 50.8}, "axial_b_MHz": {"HSE06": 84.0, "DD-PBE0": 85.2, "r²SCAN": 81.4, "PBEsol": 78.1}, "principal_values_in_HSE06_MHz": [188, -65.0, -63.3], "axis_of_b_in_HSE06": "-0.56 0.16 0.81", "quadrupole_coupling_eQVzz/h_MHz": {"HSE06": -39.5, "DD-PBE0": -40.4, "r²SCAN": -38.0, "PBEsol": -35.8}, "η_in_HSE06": 0.78}, {"nucleus": "¹⁷⁷Hf", "count": 1, "role": "the defect's own", "place_Å": "-1.02 0.33 -0.80", "from_the_nearest_atom_with_the_most_spin_Å": 2.74, "neighbours": "5 O at 1.89 to 2.54 Å and 1 S at 2.74 Å", "spin_on_each_atom": {"HSE06": -0.011, "DD-PBE0": -0.011, "r²SCAN": -0.011, "PBEsol": -0.009}, "spin_in_its_sphere_in_HSE06": {"d": -0.008}, "isotropic_a_MHz": {"HSE06": -16.2, "DD-PBE0": -16.3, "r²SCAN": -17.8, "PBEsol": -16.5}, "axial_b_MHz": {"HSE06": -0.4, "DD-PBE0": -0.43, "r²SCAN": -0.41, "PBEsol": -0.32}, "principal_values_in_HSE06_MHz": [-17.0, -15.8, -15.8], "axis_of_b_in_HSE06": "0.63 -0.46 0.63"}, {"nucleus": "²⁹Si", "count": 1, "place_Å": "1.49 -2.19 1.68", "from_the_nearest_atom_with_the_most_spin_Å": 2.13, "neighbours": "3 O at 1.60 Å and 1 S at 2.13 Å", "spin_on_each_atom": {"HSE06": 0.008, "DD-PBE0": 0.008, "r²SCAN": 0.004, "PBEsol": 0.009}, "spin_in_its_sphere_in_HSE06": {"s": -0.003, "p": -0.005, "d": 0.002}, "isotropic_a_MHz": {"HSE06": 26.5, "DD-PBE0": 27.5, "r²SCAN": 28.4, "PBEsol": 24.5}, "axial_b_MHz": {"HSE06": 0.54, "DD-PBE0": 0.6, "r²SCAN": 0.66, "PBEsol": 0.44}, "principal_values_in_HSE06_MHz": [27.5, 26.3, 25.6], "axis_of_b_in_HSE06": "-0.46 0.69 -0.56"}, {"nucleus": "¹⁷O", "count": 1, "place_Å": "0.65 0.69 -1.70", "from_the_nearest_atom_with_the_most_spin_Å": 2.81, "neighbours": "1 Si at 1.61 Å and 1 Hf at 1.93 Å", "spin_on_each_atom": {"HSE06": 0.034, "DD-PBE0": 0.029, "r²SCAN": 0.042, "PBEsol": 0.051}, "spin_in_its_sphere_in_HSE06": {"s": 0.002, "p": 0.026}, "isotropic_a_MHz": {"HSE06": -15.4, "DD-PBE0": -15.6, "r²SCAN": -18.4, "PBEsol": -14.8}, "core's_part_of_a_in_HSE06_MHz": 4.19, "axial_b_MHz": {"HSE06": -5.43, "DD-PBE0": -4.52, "r²SCAN": -6.79, "PBEsol": -7.76}, "principal_values_in_HSE06_MHz": [-26.2, -10.0, -9.86], "axis_of_b_in_HSE06": "0.44 -0.44 0.78", "quadrupole_coupling_eQVzz/h_MHz": {"HSE06": -2.86, "DD-PBE0": -2.99, "r²SCAN": -2.62, "PBEsol": -2.49}, "η_in_HSE06": 0.23}, {"nucleus": "¹⁷O", "count": 1, "place_Å": "0.87 0.57 4.06", "from_the_nearest_atom_with_the_most_spin_Å": 3.25, "neighbours": "2 Si at 1.62 Å", "spin_on_each_atom": {"HSE06": 0.016, "DD-PBE0": 0.015, "r²SCAN": 0.019, "PBEsol": 0.022}, "spin_in_its_sphere_in_HSE06": {"s": 0.001, "p": 0.009}, "isotropic_a_MHz": {"HSE06": -7.26, "DD-PBE0": -7.16, "r²SCAN": -9.05, "PBEsol": -7.71}, "core's_part_of_a_in_HSE06_MHz": 1.43, "axial_b_MHz": {"HSE06": -2.09, "DD-PBE0": -1.82, "r²SCAN": -2.66, "PBEsol": -2.93}, "principal_values_in_HSE06_MHz": [-11.4, -5.18, -5.16], "axis_of_b_in_HSE06": "0.11 0.43 0.90", "quadrupole_coupling_eQVzz/h_MHz": {"HSE06": -5.38, "DD-PBE0": -5.48, "r²SCAN": -5.12, "PBEsol": -5.06}, "η_in_HSE06": 0.24}, {"nucleus": "¹⁷O", "count": 1, "place_Å": "0.46 -2.55 2.85", "from_the_nearest_atom_with_the_most_spin_Å": 3.05, "neighbours": "2 Si at 1.60 to 1.62 Å", "spin_on_each_atom": {"HSE06": 0.023, "DD-PBE0": 0.019, "r²SCAN": 0.028, "PBEsol": 0.033}, "spin_in_its_sphere_in_HSE06": {"p": 0.019}, "isotropic_a_MHz": {"HSE06": -2.21, "DD-PBE0": -3.0, "r²SCAN": -3.24, "PBEsol": -0.89}, "core's_part_of_a_in_HSE06_MHz": 3.19, "axial_b_MHz": {"HSE06": -4.09, "DD-PBE0": -3.54, "r²SCAN": -4.95, "PBEsol": -5.44}, "principal_values_in_HSE06_MHz": [-10.4, 1.91, 1.85], "axis_of_b_in_HSE06": "-0.05 0.93 -0.35", "quadrupole_coupling_eQVzz/h_MHz": {"HSE06": -5.32, "DD-PBE0": -5.44, "r²SCAN": -5.03, "PBEsol": -4.96}, "η_in_HSE06": 0.3}, {"nucleus": "¹⁷O", "count": 1, "place_Å": "-1.36 1.37 0.74", "from_the_nearest_atom_with_the_most_spin_Å": 2.9, "neighbours": "1 Si at 1.61 Å and 1 Hf at 1.89 Å", "spin_on_each_atom": {"HSE06": 0.018, "DD-PBE0": 0.015, "r²SCAN": 0.02, "PBEsol": 0.023}, "spin_in_its_sphere_in_HSE06": {"s": 0.001, "p": 0.013}, "isotropic_a_MHz": {"HSE06": -4.06, "DD-PBE0": -4.65, "r²SCAN": -4.6, "PBEsol": -2.82}, "core's_part_of_a_in_HSE06_MHz": 2.17, "axial_b_MHz": {"HSE06": -2.92, "DD-PBE0": -2.59, "r²SCAN": -3.38, "PBEsol": -3.6}, "principal_values_in_HSE06_MHz": [-9.9, -1.2, -1.1], "axis_of_b_in_HSE06": "-0.65 0.66 -0.37", "quadrupole_coupling_eQVzz/h_MHz": {"HSE06": -2.91, "DD-PBE0": -3.01, "r²SCAN": -2.67, "PBEsol": -2.61}, "η_in_HSE06": 0.2}, {"nucleus": "¹⁷O", "count": 1, "place_Å": "1.45 -3.25 0.48", "from_the_nearest_atom_with_the_most_spin_Å": 3.05, "neighbours": "2 Si at 1.60 to 1.62 Å", "spin_on_each_atom": {"HSE06": 0.012, "DD-PBE0": 0.01, "r²SCAN": 0.015, "PBEsol": 0.019}, "spin_in_its_sphere_in_HSE06": {"p": 0.009}, "isotropic_a_MHz": {"HSE06": -2.25, "DD-PBE0": -2.44, "r²SCAN": -2.94, "PBEsol": -1.78}, "core's_part_of_a_in_HSE06_MHz": 1.56, "axial_b_MHz": {"HSE06": -2.15, "DD-PBE0": -1.82, "r²SCAN": -2.76, "PBEsol": -3.12}, "principal_values_in_HSE06_MHz": [-6.56, -0.16, -0.04], "axis_of_b_in_HSE06": "0.20 0.90 -0.38", "quadrupole_coupling_eQVzz/h_MHz": {"HSE06": -5.05, "DD-PBE0": -5.17, "r²SCAN": -4.78, "PBEsol": -4.71}, "η_in_HSE06": 0.18}], "agreement_between_methods": {"about": "Each is against HSE06. The overlap is 1 − Σ|s − s′|/Σ(|s| + |s′|) over all atoms, and is 1 where their spins are the same. The counts and the mean are over the shells above that have a principal value of 5 MHz or more in HSE06, and the mean is of the changes' sizes, in the principal value whose axis lies nearest to that of HSE06's largest.", "DD-PBE0": {"overlap_of_the_atoms'_spins": 0.98, "shells_with_the_same_sign_of_a": "8 of 8", "same_strongest_shell": true, "mean_change_in_the_largest_principal_value_percent": 4}, "r²SCAN": {"overlap_of_the_atoms'_spins": 0.97, "shells_with_the_same_sign_of_a": "8 of 8", "same_strongest_shell": true, "mean_change_in_the_largest_principal_value_percent": 19}, "PBEsol": {"overlap_of_the_atoms'_spins": 0.94, "shells_with_the_same_sign_of_a": "8 of 8", "same_strongest_shell": true, "mean_change_in_the_largest_principal_value_percent": 11}}, "host_crystal": {"space_group": "P3_221", "primitive_cell_Å": ["4.9192 0.0000 0.0000", "-2.4596 4.2602 0.0000", "0.0000 0.0000 5.4160"], "supercell_matrix": [[-2, 1, 0], [-2, -3, 0], [2, 1, 2]], "nearest_image_Å": 13}, "run_times": ["a rough start in PBEsol or PBEsol+U, an HSE06 relaxation, and the couplings in HSE06 and then in the three other methods, in VASP (144 atoms): 4,438 s on 16 vCPUs (AMD EPYC)."]}